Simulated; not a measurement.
{"formula": "Ti4MnBe3", "space_group": "P4/mmm", "property": "optical response and colour of a metal", "method": {"name": "r²SCAN", "program": "dft", "known_error": "In our tests on 21 metals, its reflectance near 633 nm missed the measured one by 4 percentage points in the median, but by 19 to 28 in copper, TiN and AuAl₂, and in an earlier test by 38 in VN."}, "notes": ["The spectrum is that of independent particles, without local fields or spin–orbit coupling. The free electrons' damping isn't calculated, but taken as 0.1 eV. The transitions between bands are smeared by 0.1 eV, and their lifetimes, which would smooth peaks and dips, are left out.", "A reflectance is a flat surface's at normal incidence, and the colour is that of its mirror reflection in daylight. They and ε are means over polarisations. The film is free-standing and has that mean ε, and the sunlight is AM1.5G. The sphere is far smaller than the wavelength, and a value for a range is a mean over photon energy.", "The lowest plasmon is taken as the first energy at which ε₁ rises through zero with an ε₂ under 2, or under 5 if that zero is sharp. The strongest peak of energy loss can lie far higher."], "structure": {"cell": {"a": 2.968, "c": 11.602}, "sites": [["Ti", "2g", 0, 0, 0.1218], ["Ti", "2g", 0, 0, 0.3744], ["Mn", "1c", 0.5, 0.5, 0], ["Be", "1d", 0.5, 0.5, 0.5], ["Be", "2h", 0.5, 0.5, 0.2494]], "relaxed_in": "r²SCAN", "starting_structure": "a calculated one from the Alexandria database"}, "values": {"unscreened_plasma_energy_of_free_electrons_eV": 2.71, "least_unscreened_plasma_energy_over_polarisations_eV": 1.54, "polarisation_of_plasmon_and_onset": "across c", "lowest_plasmon_eV": 7.41, "interband_onset_eV": null, "reflectance_percent": {"450 nm": 56, "550 nm": 56, "633 nm": 54, "650 nm": 54}, "permittivity_at_633_nm": {"ε1": 13, "ε2": 28}, "interband_ε2": {"0.5 eV": 49, "0.75 eV": 27, "1 eV": 27, "1.25 eV": 23, "1.5 eV": 22, "2 eV": 28, "3 eV": 24, "5 eV": 6.4}, "colour_CIELAB": {"L*": 79, "a*": 0, "b*": -1, "C*": 1}, "sunlight_absorbed_by_an_opaque_piece_percent": 45, "daylight_through_a_10_nm_film_percent": 16, "width_of_hyperbolic_range_eV": 0.0, "absorption_of_a_small_sphere_in_water_um2_per_um3": {"400 to 700 nm": 9.1, "700 to 1350 nm": 4.0}, "mean_interband_ε2_from_800_to_2500_nm": 28}, "ground_state": {"method": "r²SCAN", "program": "dft", "energy_above_hull_meV_per_atom": 12, "magnetic_order": "none"}, "notes_on_the_results": {"notes": ["The free electrons' plasma energy is 2.71 eV (3.1 across c and 1.5 along c). The plasmon is given for light polarised across c, where the crystal conducts best. That polarisation's ε₁ first rises through zero at 0.64 eV, but with an ε₂ of 30 that is too damped to count as a plasmon. The lowest zero that is sharp, or has little loss, is the plasmon at 7.41 eV. By axis, the lowest plasmons are: 7.41 eV (a zero at 0.64 eV is too damped) across c and 7.69 eV (a zero at 0.72 eV is too damped) along c.", "Up to 8 eV, the mean ε₂ of the transitions between bands has a local peak of 29 at 2.0 eV. For light polarised across c, the ε₂ of the transitions between bands is already over 1 at 0.3 eV, the lowest energy that is looked at, so no onset is given. A clear window, in which it stays under 1 just above the plasmon, is looked for only where the plasmon lies under 5 eV.", "At 633 nm, depending on the polarisation, it reflects 57% across c and 50% along c, a contrast of 7 points.", "The absorption of a small sphere of it in water has no strong, clear peak between 0.5 and 5 eV, but rises to 80 μm² per μm³ by 5 eV. The sphere's plasmon needs ε₁ near −3.5 and a small ε₂.", "From 0.3 eV, the lowest energy that is looked at, to 0.58 eV, ε₁ is negative for one polarisation and positive for another, and that is the widest of several such stretches. But to count as hyperbolic it has to be larger in size than ε₂ in both, and no such range is 0.05 eV wide. Within that stretch it comes nearest at 0.30 eV, where ε is −64 + 86i across c and 48 + 85i along c."]}, "run_times": {"this_property": ["r²SCAN single point with independent-particle optics (8 atoms, 576 k-points, 288-point k-mesh for the optics, 94 bands, k·p interpolation between the k-points): 1.7 min on 4 vCPUs (Intel Xeon)."]}}